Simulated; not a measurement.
{"formula": "NiV2S4", "space_group": "Fd-3m", "property": "band gap", "method": {"name": "HSE06, without phonons or spin–orbit coupling", "program": "dft", "known_error": "In our tests on 44 magnetic insulators of 3d metals, HSE06 missed the measured gap, mostly an edge of absorption, by 0.7 eV on average, and was usually too wide."}, "notes": ["The least direct gap is taken within one spin.", "HSE06 can open a false gap in a magnetic chalcogenide, pnictide or intermetallic compound of V, Cr, Fe, Co or Ni that is really a metal, or make a real gap far too wide: in one of our tests three times the measured one.", "The remaining notes are on the crystal's structure and ground state.", "Without a U, r²SCAN can turn an insulating sulfide or selenide with moments into a metal, as r²SCAN did GaV₄S₈ in our tests, though most such metals had no gap in HSE06 either.", "r²SCAN can give a metal moments that are too large, or that the real one lacks, and can choose the wrong order."], "caution": "Some of these results are doubtful; see the notes after them.", "structure": {"origin_choice": 2, "cell": {"a": 9.775}, "sites": [["Ni", "8a", 0.125, 0.125, 0.125], ["V", "16d", 0.5, 0.5, 0.5], ["S", "32e", 0.254, 0.254, 0.254]], "relaxed_in": "r²SCAN", "starting_structure": "a calculated one from the Alexandria database"}, "values": {"band_gap_eV": 0.72, "gap_type": "indirect, but nearly direct", "valence_top_at": "Γ", "conduction_bottom_at": "X", "least_direct_gap_eV": 0.74, "least_direct_gap_at": "Γ"}, "ground_state": {"method": "r²SCAN", "program": "dft", "energy_above_hull_meV_per_atom": 35, "band_gap_eV": 0.0, "magnetic_order": "ferrimagnetic"}, "notes_on_the_results": {"notes": ["Both edges belong to the majority spin.", "HSE06's state is the lower of two that were found with the d or f orbitals filled differently, by 152 meV per atom.", "The structure was relaxed as a metal's, since r²SCAN leaves it no gap.", "The remaining notes are on the crystal's structure and ground state.", "Another structure of this formula, one from the Materials Project in space group C2/m, lies 26 meV per atom below the crystal."]}, "run_times": {"this_property": ["HSE06 single point with band energies (14 atoms, 4×4×4 k-mesh, bands at 6 k-points, spin-polarised): 7.8 min on 16 vCPUs (Intel Xeon).", "PBEsol+U single point, 5 runs (14 atoms, 16 k-points, spin-polarised): 13 s to 3.6 min each on 4 vCPUs (Intel Xeon), summing to 11 min.", "PBEsol+U search for the lowest filling of the orbitals (14 atoms, 16 k-points, spin-polarised, light settings): 4.9 min on 4 vCPUs (Intel Xeon).", "PBEsol+U single point (14 atoms, 16 k-points, spin-polarised): 14 s on 4 vCPUs (Intel Xeon).", "HSE06 single point with band energies, 2 runs (14 atoms, 4×4×4 k-mesh, spin-polarised): 93 s (bands at 6 k-points) and 2.1 min (bands at 7 k-points) on 16 vCPUs.", "Together these used 4.1 vCPU-hours."]}}